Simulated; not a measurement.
{"formula": "Y3Fe8Ni", "space_group": "R-3m", "property": "plasma frequency and Fermi velocity", "method": {"name": "r²SCAN", "program": "The DFT code and BoltzTraP2 26.3.1", "known_error": "In our tests on 28 metals, its plasma frequencies missed the measured ones by 13% in the median and were mostly too high, most of all in the magnets Fe and FeSn, at 1.7 and 2.6 times the measured."}, "notes": ["BoltzTraP2 interpolated the bands from 290 irreducible k-points. The sums over the Fermi surface are at 300 K, without spin–orbit coupling. The plasma frequency is Drude's, unscreened. All electrons are taken to have one mean free path λ, which isn't calculated. Correlations that make electrons heavier are left out.", "These are the figures of the magnetic order that is given, and can change much with that order.", "The remaining notes are on the crystal's structure and ground state.", "r²SCAN puts the magnetic metals Cr, Fe and Co too low in energy beside many of their compounds, so one that has been made can seem unstable, most of all where that element is among its competing phases.", "r²SCAN can give a metal moments that are too large, or that the real one lacks, and can choose the wrong order."], "values": {"plasma_frequency_eV": 3.13, "rms_fermi_velocity_1e5_m_per_s": 3.31, "resistivity_times_mean_free_path_1e-16_ohm_m2": 18.7, "lowest_plasma_frequency_eV": 2.7, "highest_plasma_frequency_eV": 3.33, "resistivity_times_mean_free_path_along_best_axis_1e-16_ohm_m2": 16.6, "resistivity_times_mean_free_path_along_worst_axis_1e-16_ohm_m2": 25.2, "spin_polarisation_of_current_percent": 24}, "structure": {"cell": {"a": 5.136, "c": 24.579}, "sites": [["Y", "3a", 0, 0, 0], ["Y", "6c", 0, 0, 0.1419], ["Fe", "6c", 0, 0, 0.3328], ["Fe", "18h", 0.1665, 0.8335, 0.2523], ["Ni", "3b", 0, 0, 0.5]], "relaxed_in": "r²SCAN", "starting_structure": "a calculated one from the Open Quantum Materials Database"}, "ground_state": {"method": "r²SCAN", "program": "dft", "energy_above_hull_meV_per_atom": 28, "magnetic_order": "ferromagnetic"}, "notes_on_the_results": {"notes": ["The plasma frequency is 3.33 eV in the ab plane and 2.70 along c, with a root mean square of 3.13.", "The resistivity times λ is 16.6 × 10⁻¹⁶ Ω m² in the ab plane and 25.2 along c, with a harmonic mean of 18.7.", "The mean plasma frequency is 2.47 eV for the majority spin and 1.93 eV for the minority spin, which add in squares. In these sums the two spins have 0.18 and 0.36 states per eV and atom, with root-mean-square velocities of 4.51 and 2.49 × 10⁵ m/s. With one relaxation time, the current's spin polarisation is 24%, in favour of the majority spin."]}, "run_times": {"this_property": ["r²SCAN single point with band energies, 5 runs (12 atoms, 500 k-points, spin-polarised): from 24 s (bands at 58 k-points) to 45 s (bands at 320 k-points) on 16 vCPUs (AMD EPYC), summing to 2.7 min.", "BoltzTraP2, band interpolation and Boltzmann transport, 3 runs (12 atoms): from 6 s (14 bands, 58 irreducible k-points) to 7 s (15 bands, 290 irreducible k-points) on 4 vCPUs (AMD EPYC), summing to 20 s.", "Together these used 44 vCPU-minutes."]}}